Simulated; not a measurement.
{"formula": "Sc2V2O7", "space_group": "C2/m", "property": "refractive index and optical absorption", "method": {"name": "r²SCAN+U by independent particles, moved to HSE06's gap, without excitons, local fields, phonons or spin–orbit coupling", "program": "dft", "known_error": "We have no test on magnets, and in our tests on 54 other crystals with direct gaps over 1.2 eV, it missed the refractive index measured below the gap by 3% on average."}, "notes": ["In a magnet one shift for all transitions is crude, and those within an ion's own shell, which colour many such crystals, are missing.", "HSE06 can hold up moments and open a false gap in a compound that is really a metal, as many with one d electron or a mixed valence are.", "The onsets share the error of HSE06's gap. In our tests on seven magnetic oxides of Ti or V, HSE06's gap was 0.9 to 2.2 eV wider than the measured one.", "Coordinates of k are in the reciprocal axes of the conventional cell.", "The remaining notes are on the crystal's structure and ground state.", "r²SCAN+U can choose the wrong magnetic order, or give one to a crystal that really has none.", "A U can give moments to a compound with one d electron that really has none, as it does the metal SrVO₃, and VO₂, whose ions really pair."], "caution": "The crystal's structure or ground state is in some doubt; see the notes after the results.", "values": {"refractive_index_at_long_wavelengths": 2.52, "electronic_permittivity": 6.73, "refractive_index_at_589_nm": 1.41, "refractive_index_at_589_nm_by_polarisation": {"at 18° from a": 0.06, "at 28° from c": 2.06, "along b": 2.11}, "birefringence_at_long_wavelengths": 1.265, "birefringence_at_589_nm": 2.044, "abbe_number": null, "onset_of_direct_absorption_at_1_per_μm_eV": 1.53, "onset_above_band_gap_eV": 0.25, "onset_of_direct_absorption_at_10_per_μm_eV": 1.59, "direct_absorption_at_589_nm_per_μm": null, "efficiency_of_an_ideal_solar_cell_0.5_μm_thick_by_direct_absorption_percent": 22.8}, "structure": {"cell": {"a": 6.251, "b": 8.918, "c": 5.099, "beta": 99.93}, "sites": [["Sc", "4g", 0, 0.3134, 0], ["V", "4i", 0.2525, 0, 0.3956], ["O", "2c", 0, 0, 0.5], ["O", "4i", 0.4285, 0, 0.7293], ["O", "8j", 0.2264, 0.1702, 0.2018]], "relaxed_in": "r²SCAN+U (U = 1 eV on V)", "starting_structure": "a calculated one from the Materials Project"}, "ground_state": {"method": "r²SCAN+U", "program": "dft", "energy_above_hull_meV_per_atom": 18, "magnetic_order": "ferromagnetic", "kind_of_order_is_decided_in_this_method": false}, "notes_on_the_results": {"notes": ["Every transition is moved up by 0.70 eV, which makes the least direct gap 1.53 eV, as in HSE06. The band gap in HSE06 is 1.28 eV, and without phonons nothing is absorbed between the two.", "The transition across r²SCAN+U's least direct gap, at the zone-boundary point k = (0.5, 0.5, 0), is weak: its Kane energy 2|p|²/m is 0.17 eV, as a mean over polarisations. No transition at that point up to 3.0 eV higher has a mean Kane energy of 1 eV. But absorption is strong just above that gap, so the transition across the least direct gap doesn't describe the edge.", "The polarisations' onsets lie close together: their spread, from where one reaches 1 per μm to where all do, is 0.05 eV.", "Up to 9 eV, the mean ε₂, smoothed, has peaks of 16 at 1.8 eV, 1.0 at 2.9 eV, 1.1 at 4.6 eV and 5.4 at 6.4 eV.", "Light of 589 nm lies above the direct gap, so the index there is the real part of a complex one, which we haven't tested and which can change fast with the wavelength. The mean index doesn't rise from 656 nm to 486, where it is 2.82 and 1.54, so it has no Abbe number.", "The mean indices, the absorption, its onsets and the efficiency are from n and k averaged over the three principal polarisations, whose permittivities are the eigenvalues of the complex tensor. The electronic permittivity is the mean of those eigenvalues in the static limit, and so needn't be the mean index squared. At 589 nm the three polarisations have indices of 0.06, 2.06 and 2.11, and coefficients 4πk/λ of 91, 0.01 and 0.03 per μm. Where the polarisations differ much, a real film or powder can be far from their mean, depending on its grains' size and orientation. For the first polarisation, ε₁ is negative, and a flat face would reflect 99% of the light, so the coefficient says how fast light dies away inside the crystal, and not how much of a beam is absorbed. No mean absorption is given at that wavelength, since at least one polarisation both absorbs and has a negative ε₁, with a reflectance of over 90%, so its coefficient is no fair measure of its absorption. Strong transitions at lower photon energies push at least one polarisation's ε₁ near or below zero there. Local fields and those transitions' lifetimes would move and weaken that resonance, so the values at this wavelength are only rough.", "Sunlight (AM1.5G) offers 36.3 mA/cm² above the band gap of 1.28 eV, of which a film 500 nm thick on a mirror, with no reflection at its front, absorbs 25.4. With only the radiative loss of a perfect absorber with that gap, a film's efficiency would be 22.8%.", "At photon energies where a polarisation has a negative ε₁ and an ε₂ under 0.05, it reflects light and hardly absorbs it, so its k counts as zero in the absorption, the onsets and the efficiency. That holds for a uniform film, and for these smeared lines, which have no far tails. Lines with tails could absorb much of that light, and so could a film of very fine grains, unless all three ε₁ are negative. Counting that k would raise the efficiency from 22.8 to 25.1%. Part of the solar current comes from photon energies at which a polarisation has a negative ε₁, and a flat face would reflect over 90% of its light. Leaving those k out would lower the efficiency from 22.8 to 18.1%.", "The remaining notes are on the crystal's structure and ground state.", "Learned potentials relaxed some other structures of this formula and put them higher, and DFT didn't calculate them, so one may still be lower.", "The magnetic order is undecided, since the lowest states are too close to rank with confidence."]}, "run_times": {"this_property": ["HSE06 single point with band energies (11 atoms, 48 k-points, bands at 5 k-points, spin-polarised): 1.8 min on 16 vCPUs (AMD EPYC).", "r²SCAN+U single point with independent-particle optics, 2 runs (11 atoms, 288 k-points, spin-polarised): 24 s (1 k-point for the optics, 35 empty bands) and 3.8 min (52 empty bands) on 16 vCPUs (AMD EPYC).", "Together these used 96 vCPU-minutes."]}}